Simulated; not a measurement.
{"formula": "Ba2Pd5B4", "space_group": "C2/m", "property": "Bader charges", "method": {"name": "r²SCAN, with Bader's analysis of the density", "program": "our DFT code", "known_error": "In our tests on over 100 crystals, our DFT code's and VASP's mean charges of an element differed by 0.01 e in the median, and by about 0.3 e at most, in perchlorates, where our DFT code's match a calculation with all the electrons."}, "notes": ["Sites are numbered by element in the order of the structure's list, and are given only where an element's atoms differ by 0.05 e or more.", "A Bader charge is not an oxidation state: in a salt it's usually smaller, and in an alloy it also counts how the atoms share the space.", "Our own script averages the atoms' charges, and gives any maximum of the density on a bond between two like atoms of a non-metal or metalloid to those atoms.", "Electrons between the atoms, as in an electride, count as an atom's unless the density has a maximum there."], "values": {"mean_charges_e": {"Ba": 1.29, "Pd": -0.35, "B": -0.21}, "charges_of_unlike_sites_e": {"Pd1": -0.52, "Pd2": -0.31, "B1": -0.06, "B2": -0.35}, "mean_basin_volumes_Å3": {"Ba": 24.1, "Pd": 19.0, "B": 9.3}}, "structure": {"cell": {"a": 10.347, "b": 5.626, "c": 7.579, "beta": 125.17}, "sites": [["Ba", "4i", 0.2788, 0, 0.868], ["Pd", "2a", 0, 0, 0], ["Pd", "8j", 0.0787, 0.2447, 0.3712], ["B", "4i", 0.2242, 0, 0.3334], ["B", "4i", 0.4051, 0, 0.3929]], "relaxed_in": "r²SCAN", "starting_structure": "a calculated one from the Alexandria database"}, "ground_state": {"method": "r²SCAN", "program": "our DFT code", "energy_above_hull_meV_per_atom": 90, "magnetic_order": "none"}, "run_times": {"this_property": ["Our DFT code, r²SCAN single point with Bader charges (11 atoms, 525 k-points): 22 s on 16 vCPUs (Intel Xeon)."]}}